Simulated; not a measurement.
{"formula": "Mg2SnSiN4", "space_group": "I-42m", "property": "pair of antisites", "of": {"defect": "Si and Sn on each other's sites", "charge": 0}, "method": {"name": "r²SCAN supercell, relaxed in a fixed cell", "program": "dft", "known_error": "It wasn't checked against measurement; in our tests larger cells changed it by up to 0.52 eV, and may change it by more where the two atoms aren't neighbours or leave their sites."}, "notes": ["Two nearby atoms of unlike elements, from among Mg, Si and Sn, were exchanged in a supercell of 80 atoms that repeats every 10.1 Å, and all atoms were relaxed in the fixed cell.", "Only the neutral defect was calculated, though in a crystal with a gap a charged one may cost less.", "The values leave out spin–orbit coupling.", "The remaining notes are on the crystal's structure and ground state.", "The gap in r²SCAN is typically 20 to 30% too narrow, by our tests."], "structure": {"cell": {"a": 4.511, "c": 9.482}, "sites": [["Mg", "4d", 0, 0.5, 0.25], ["Sn", "2a", 0, 0, 0], ["Si", "2b", 0, 0, 0.5], ["N", "8i", 0.2196, 0.2196, 0.3866]], "relaxed_in": "r²SCAN", "starting_structure": "a calculated one from the Alexandria database"}, "values": {"energy_to_exchange_two_nearby_atoms_eV": 0.8}, "ground_state": {"method": "r²SCAN", "program": "dft", "energy_above_hull_meV_per_atom": 74, "magnetic_order": "none"}, "notes_on_the_results": {"notes": ["The cheapest pair is Si–Sn (3.19 Å), whose exchange takes 0.80 eV.", "The mean distance to the atoms that were nearest to each site goes from 1.77 to 2.06 Å with Sn on Si's site (4 N) and from 2.09 to 1.79 Å with Si on Sn's site (4 N). The distances that shorten by 0.4 Å or more, to under 3.6 Å, are 2 Mg–N from 3.96 to 3.50 Å, 4 N–N from 3.32 to 2.88 Å, 1 N–N from 3.58 to 2.95 Å and 1 N–N from 3.58 to 3.06 Å.", "The crystal's gap in r²SCAN is 1.82 eV, and the swap leaves no level deep in it, and no free electrons or holes.", "A learned potential (PET-OMat) gave DFT its first guesses, and found no other low minimum by pushing the atoms around this pair, leaving aside any in which it goes back. Also relaxed: Mg–Sn (3.27 Å), 0.46 eV higher. A further pair was relaxed only with that potential, which puts Mg–Si (3.27 Å) higher, though it can misrank them."]}, "run_times": {"this_property": ["The learned potential PET-OMat, relaxations of a supercell with an antisite pair (80 atoms, 3 defect positions): 42 s on 16 vCPUs (AMD EPYC).", "r²SCAN relaxation in a fixed cell, 3 runs (80 atoms, 8 k-points): from 31 s (4 steps) to 39 s (5 steps) on 16 vCPUs (Intel Xeon), summing to 1.8 min.", "r²SCAN single point, 5 runs (80 atoms): from 33 s (8 k-points, spin-polarised) to 70 s (18 k-points) on 16 vCPUs (Intel Xeon), summing to 4.3 min.", "r²SCAN single point, 2 runs (8 atoms): 4 s (80 k-points) and 7 s (180 k-points) on 4 vCPUs (AMD EPYC).", "Together these used 1.8 vCPU-hours.", "Its runs, timed or not, include those on the perfect crystal."]}}